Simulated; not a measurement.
{"formula": "Cs4PuF7", "space_group": "C2/m", "property": "orbital make-up of the electronic states", "method": {"name": "r²SCAN+U (U = 1 eV on Pu), with Löwdin's projections of the states", "program": "dft", "known_error": "We haven't tested it with a U on an f shell, and without a U another choice of orbitals often changes a share by 10 to 60% of itself, and typically moves a centre by 0.1 eV, or by 0.3 for an early metal's d and 0.7 for a metal's p."}, "notes": ["The DFT code projects the states on free atoms' orbitals, made orthogonal by Löwdin's method, and our own script averages over energy, so counts and shares are approximate.", "A shell's centre is the mean energy of the middle 80% of its filled states, over all its element's atoms, and its marks are the means around their 10% and 90% points. Its count includes its share of the bonds, so a formally empty shell has one too.", "What a shell has below the lowest energy that is counted, as in the 2s bands of N, O and F, is left out, so its count can be short.", "Energies are from the valence-band top, and states are counted down to −12 eV, or −17 for Cs 5p. A shell may have gaps between its marks, so its centre is a mean and needn't be a level. Weight in a distant band can pull a mark far out, and the centre too.", "The U lowers the filled states of the shell that it acts on and raises the empty ones, so these figures depend on its size.", "In reality the 5f states of Pu are much changed by spin–orbit coupling and by correlation, which are left out, so their figures are only a rough guide.", "The shares of the highest filled and the lowest empty state are means over any states that are degenerate with them. Those within 0.3 eV can differ, since a flatter band nearby can outweigh that state.", "The rest of the states lies in shells that aren't named, such as most elements' outer s, or in no orbital, as between the atoms. Most metals' empty p shells aren't projected on, so their neighbours' counts and shares take in part of that weight.", "The empty d shell of Cs isn't projected on, so the other atoms' shares take in part of that weight.", "The d shell of Pu is wide enough to take in part of the neighbours' states, so its weight in the filled states can be too high.", "These states are calculated without spin–orbit coupling, which would split Cs 5p.", "The remaining notes are on the crystal's structure and ground state.", "With spin–orbit coupling a gap in r²SCAN+U is usually too narrow, so it needn't be nearer the real one than the gap without.", "r²SCAN+U can choose the wrong magnetic order, or give one to a crystal that really has none."], "caution": "The crystal's structure or ground state is in some doubt; see the notes after the results.", "structure": {"cell": {"a": 21.975, "b": 4.641, "c": 6.653, "beta": 108.5}, "sites": [["Cs", "4i", 0.2973, 0, 0.8157], ["Cs", "4i", 0.4104, 0, 0.4586], ["Pu", "2a", 0, 0, 0], ["F", "2b", 0, 0.5, 0], ["F", "4i", 0.0466, 0, 0.7435], ["F", "4i", 0.0995, 0, 0.2463], ["F", "4i", 0.2812, 0, 0.2448]], "relaxed_in": "r²SCAN+U (U = 1 eV on Pu)", "starting_structure": "a calculated one from the Alexandria database"}, "values": {"filled_shells": {"Cs 5p": {"electrons_per_atom": 5.9, "centre_eV": -8.75, "lower_mark_eV": -9.2, "upper_mark_eV": -8.1}, "Pu 6d": {"electrons_per_atom": 1.0, "centre_eV": -5.84, "lower_mark_eV": -8.2, "upper_mark_eV": -4.9}, "Pu 5f": {"electrons_per_atom": 5.2, "centre_eV": -0.4, "lower_mark_eV": -2.8, "upper_mark_eV": 0.0}, "F 2p": {"electrons_per_atom": 5.7, "centre_eV": -4.63, "lower_mark_eV": -6.1, "upper_mark_eV": -3.5}}, "shares_within_0.3_eV_of_the_valence_band_top_percent": {"Pu 5f": 95, "F 2p": 4, "the rest": 1}, "shares_within_0.3_eV_of_the_conduction_band_bottom_percent": {"Pu 5f": 92, "F 2p": 5, "the rest": 3}, "shares_of_the_highest_filled_state_percent": {"Pu 5f": 98, "F 2p": 2}, "shares_of_the_lowest_empty_state_percent": {"Pu 5f": 93, "F 2p": 4, "the rest": 3}, "other_spins_edge_below_the_valence_band_top_eV": 3.3, "other_spins_edge_above_the_conduction_band_bottom_eV": 0.22, "top_and_bottom_have_opposite_spins": false}, "ground_state": {"method": "r²SCAN+U", "program": "dft", "energy_above_hull_meV_per_atom": 74, "magnetic_order": "ferromagnetic", "kind_of_order_is_decided_in_this_method": false}, "notes_on_the_results": {"notes": ["The highest energy at which Cs 5p holds most of the states is −8.21 eV, and the next band begins 0.75 eV above that.", "The remaining notes are on the crystal's structure and ground state.", "The ground state's moments on plutonium are the spins alone, without the orbital moments that spin–orbit coupling brings. The real moments on plutonium, and their order, may be quite different, or they may vanish.", "The magnetic order is undecided, since the lowest states are too close to rank with confidence.", "The electrons with a U may settle in several states, and this is the lowest that a search found in this cell."]}, "run_times": {"this_property": ["r²SCAN+U single point with density of states (12 atoms, 144 k-points, 1,296-point k-mesh for the density of states, spin-polarised): 3.7 min on 16 vCPUs (Intel Xeon)."]}}